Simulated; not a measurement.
{"formula": "MnPd7Ge2", "space_group": "I4/mmm", "property": "electric field gradients and quadrupole couplings", "method": {"name": "r²SCAN", "program": "our DFT code", "known_error": "In our tests on 74 crystals, none a known magnet or with a U, 83 quadrupole couplings lay typically 10% from the measured ones, but small ones can be far off, and in four salts with nearly degenerate d orbitals Fe's Mössbauer splittings were mostly 1.6 to 3 times too large."}, "notes": ["The gradients are for atoms at rest. Vzz is the tensor's principal value of largest size. A coupling is the size of eQVzz/h, for the isotope's tabulated quadrupole moment Q (Stone, IAEA, INDC(NDS)-0833, 2021). A site's number counts its element's sites in the structure's order.", "The gradients are those of the magnetic state, whose order, uneven filling of the orbitals or slight distortion can give a site a gradient or an asymmetry that the structure's symmetry forbids. Where it makes a site's atoms differ, the largest is given. An NQR line leaves out the hyperfine field of that order, which would split it.", "The remaining notes are on the crystal's structure and ground state.", "r²SCAN can give a metal moments that are too large, or that the real one lacks, and can choose the wrong order."], "caution": "Some of these results are doubtful; see the notes after them.", "values": {"sites": {"Mn": {"Vzz_1e21_V_per_m2": 0.0}, "Pd1": {"Vzz_1e21_V_per_m2": -4.13, "asymmetry": 0.0, "isotope": "105Pd", "quadrupole_coupling_size_MHz": 65.9, "highest_NQR_line_MHz": 19.8}, "Pd2": {"Vzz_1e21_V_per_m2": 1.08, "asymmetry": 0.0, "isotope": "105Pd", "quadrupole_coupling_size_MHz": 17.3, "highest_NQR_line_MHz": 5.19}, "Pd3": {"Vzz_1e21_V_per_m2": 1.99, "asymmetry": 0.41, "isotope": "105Pd", "quadrupole_coupling_size_MHz": 31.8, "highest_NQR_line_MHz": 9.25}, "Ge": {"Vzz_1e21_V_per_m2": null}}}, "structure": {"cell": {"a": 4.004, "c": 19.688}, "sites": [["Mn", "2a", 0, 0, 0], ["Pd", "2b", 0, 0, 0.5], ["Pd", "4d", 0, 0.5, 0.25], ["Pd", "8g", 0, 0.5, 0.0986], ["Ge", "4e", 0, 0, 0.3282]], "relaxed_in": "r²SCAN", "starting_structure": "a calculated one from the Alexandria database"}, "ground_state": {"method": "r²SCAN", "program": "our DFT code", "energy_above_hull_meV_per_atom": 15, "magnetic_order": "antiferromagnetic"}, "notes_on_the_results": {"notes": ["In 10²¹ V/m², Vzz comes out as −0.36 (asymmetry 0.00) at Ge. That isn't given as a value, since it changes much with the k-points.", "At Mn, Vzz is under 0.005 in size, and is counted as zero.", "The gradient at Pd1, Pd2 and Pd3 is what is left of large parts that cancel. In our repeats of gradients over 0.3 × 10²¹ V/m² that passed our other checks, our DFT code's and VASP's sizes differed by over a quarter at 3 of 36 sites of Pd and 12 of 55 of Pt.", "At Pd1, Pd2 and Pd3, a coarser mesh of k-points may change the gradient by up to a quarter, or by 0.04 × 10²¹ V/m² where it is small."]}, "run_times": {"this_property": ["Our DFT code, r²SCAN single point with electric field gradients, 2 runs (20 atoms, spin-polarised): 34 s (288 k-points) and 57 s (576 k-points) on 16 vCPUs (AMD EPYC)."]}}